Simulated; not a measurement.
{"formula": "CsTmZnTe3", "space_group": "Cmcm", "property": "relaxed structure and ground state", "method": {"name": "r²SCAN+D4", "program": "our DFT code", "in_general": "The crystal is relaxed with density functional theory in our DFT code, a plane-wave PAW code, using r²SCAN+D4, with spin. That is r²SCAN, a meta-GGA functional, with the D4 correction for dispersion forces. DFT starts from a learned potential's guess (PET-MAD or PET-OMat) where that lies near the starting structure, and from the starting structure too where the guess goes far. A few collinear magnetic orders are tried wherever a moment survives, and the relaxation keeps the starting symmetry unless such an order lowers it. All this is at 0 K, for perfectly ordered crystals, without zero-point energy, spin–orbit coupling or a Hubbard U. D4 adds an attraction between pairs of atoms, whose strength goes by their elements, their numbers of neighbours and their estimated charges, and a term for triples. For many elements the pairs' strength can change abruptly with the number of neighbours, which put steps of up to 40 meV per atom in the energies of their measured crystals as we scaled the cells. Such steps turned up with Be, Na, Mg, K, Ca, Cr, Mn, Fe, Co, Ni, Rb, Sr, Tc, Ru, Pd, In, Sn, Cs, Ba, Eu, Re, Os, Tl and Pb, though seldom with some of them. Smaller ones, of up to about 7 meV per atom, also turned up with some of the other elements, most often Mo and W.", "caveats": ["Holding 4f in the core leaves false steps in formation energy. Beyond La's own error against measurement, our sesquioxides in plain r²SCAN are bound too weakly by 0.4 eV for each Pr, 0.25 for Nd and 0.1 for Sm, and too strongly by up to 0.1 for Tb to Er and 0.2 for Tm.", "The steps are smaller in alloys. The energy above competing phases mostly cancels these steps. A frozen 4f shell overstates the lanthanides' contraction. In our r²SCAN tests against measured cells, insulators' volumes were typically 2% too large with Pr or Nd and 1 to 2% too small with Dy to Tm, against 0.5% too large with Y, La or Lu.", "Spin–orbit coupling, which is left out, may narrow this gap. In our tests on 257 tellurides, pooled over methods from PBE and r²SCAN to hybrids and G₀W₀, it took 0.2 eV off the gap in the median, and up to 0.6.", "Our PAW files hold the 4f electrons of Tm in the core, as those of a trivalent ion, so its 4f moments and levels are left out unless a method treats that shell by name."]}, "notes": ["Tm is calculated as trivalent, with its 4f electrons held in the core, so their moment and levels are left out. Its PAW file is pslibrary's, regenerated by Quantum ESPRESSO 7.5's atomic code with an added f projector that was set by agreement with VASP.", "Holding 4f in the core leaves false steps in formation energy. Beyond La's own error against measurement, our sesquioxides in plain r²SCAN are bound too weakly by 0.4 eV for each Pr, 0.25 for Nd and 0.1 for Sm, and too strongly by up to 0.1 for Tb to Er and 0.2 for Tm. Gd's and Lu's, with 4f in the valence, are 0.15 and 0.2 too weak on that scale. The steps are smaller in alloys. The energy above competing phases mostly cancels these steps. A frozen 4f shell overstates the lanthanides' contraction. In our r²SCAN tests against measured cells, insulators' volumes were typically 2% too large with Pr or Nd and 1 to 2% too small with Dy to Tm, against 0.5% too large with Y, La or Lu.", "The dispersion term of r²SCAN+D4 can change abruptly with an atom's number of neighbours. As we scaled measured crystals' cells, this put steps of up to 5 meV per atom in the energies of some with Cs. We didn't check this crystal or its elements' references for such a step. One could make its cell and energy wrong."], "structure": {"cell": {"a": 4.358, "b": 16.933, "c": 11.542}, "sites": [["Cs", "4c", 0, 0.2546, 0.25], ["Tm", "4a", 0, 0, 0], ["Zn", "4c", 0, 0.539, 0.25], ["Te", "4c", 0, 0.942, 0.25], ["Te", "8f", 0, 0.38, 0.5557]], "relaxed_in": "r²SCAN+D4", "starting_structure": "a measured one from the Crystallography Open Database", "before_relaxation": {"space_group": "Cmcm", "cell": {"a": 4.347, "b": 16.712, "c": 11.516}, "sites": [["Cs", "4c", 0, 0.2551, 0.25], ["Tm", "4a", 0, 0, 0], ["Zn", "4c", 0, 0.5396, 0.25], ["Te", "4c", 0, 0.9411, 0.25], ["Te", "8f", 0, 0.3784, 0.5545]]}}, "values": {"volume_Å3_per_atom": 35.49, "density_g_per_cm3": 5.85, "formation_energy_eV_per_atom": -1.285, "band_gap_eV": 1.76, "least_direct_gap_eV": 1.76, "magnetic_order_without_4f_moments": "none"}, "measured": ["Measured at 153 K: a = 4.347 Å, b = 16.712 Å and c = 11.516 Å (Yao et al., Inorganic Chemistry, 2004; COD 4312037). The relaxed volume is 1.8% larger. In the measured cell, the relaxed fractional coordinates put every atom within 0.03 Å of its measured place."], "notes_on_the_results": {"notes": ["Relaxed CsTmZnTe₃: space group Cmcm, 12 atoms in the primitive cell, 35.49 Å³ per atom, 5.85 g/cm³", "Neighbours: Cs has 8 Te (2 at 3.85, 4 at 3.87 and 2 at 4.12 Å). Tm has 6 Te at 3.05 Å [TmTe₆ octahedron]. Zn has 4 Te (2 at 2.63 and 2 at 2.73 Å) [ZnTe₄ tetrahedron, angles 106 to 117°]. Te1 has 2 Zn at 2.73 Å (106° apart), 2 Tm at 3.05 Å and 2 Cs at 3.85 Å. Te2 has 1 Zn at 2.63 Å, 2 Tm at 3.05 Å and 3 Cs (2 at 3.87 and 1 at 4.12 Å). The shortest Tm–Zn distance is 3.68 Å.", "Formation energy: −1.285 eV per atom, from bcc Cs (space group Im-3m), hcp Tm (space group P6_3/mmc, with weak ferromagnetic 5d moments in r²SCAN+D4), hcp Zn (space group P6_3/mmc) and trigonal Te (space group P3_121).", "Magnetism: no moments survive from a start with parallel spins. Tm's 4f moment is left out, since its 4f electrons are held in the core.", "Band gap (r²SCAN+D4): 1.76 eV, direct, at Γ. Spin–orbit coupling, which is left out, may narrow this gap. In our tests on 257 tellurides, pooled over methods from PBE and r²SCAN to hybrids and G₀W₀, it took 0.2 eV off the gap in the median, and up to 0.6."]}, "run_times": {"this_calculation": ["Our DFT code, r²SCAN+D4 single point (12 atoms, 24 k-points, spin-polarised): 21 s on 4 vCPUs (Intel Xeon).", "Our DFT code, r²SCAN+D4 relaxation (12 atoms, 24 k-points, 7 steps): 29 s on 4 vCPUs (Intel Xeon).", "Our DFT code, r²SCAN+D4 relaxation (12 atoms, 120 k-points, 3 steps): 13 s on 16 vCPUs (Intel Xeon).", "Our DFT code, r²SCAN+D4 single point with band energies (12 atoms, 24 k-points, bands at 48 k-points): 18 s on 16 vCPUs (Intel Xeon).", "Our DFT code, r²SCAN+D4 single point with band energies (12 atoms, 24 k-points, bands at 4 k-points): 12 s on 4 vCPUs (Intel Xeon).", "Together these used 12 vCPU-minutes."]}}